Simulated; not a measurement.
{"formula": "Hf(SO4)2", "space_group": "Pnma", "property": "phonon spectrum", "method": {"name": "harmonic phonons by finite displacements in r²SCAN", "program": "The DFT code for the forces and phonopy 4.13 for the interpolation, with our own scripts for the force constants and sums", "known_error": "In our tests of r²SCAN on insulators without moments, the highest optical frequency at Γ, without any longitudinal shift, was typically 1.3% from the measured one (91 crystals) and the entropy at 298 K 1.2% (62), with nine in ten within about 6 and 4%, but one soft polar mode was 30% too low."}, "notes": ["The force constants are from frozen waves at 8 distinct wavevectors, on a superlattice that is at least 10 Å across.", "The LO–TO splitting is from Born charges and ε∞ found by perturbation theory with r²SCAN.", "The optical frequencies at Γ are without the shift of the longitudinal modes.", "The sums over the modes are given whether or not the crystal survives to each temperature, and leave out anharmonicity and thermal expansion.", "An instability between the calculated wavevectors could be missed, as could a weak one to a uniform strain.", "The Debye temperature is that of a Debye spectrum with the same mean frequency, and can lie far from the usual one, which rests on the sound waves.", "The dispersion's lines are in the reciprocal axes of the conventional cell, and run from Γ up to the wave that doubles the primitive cell. A point with * is interpolated, which is least sure for the lowest branches, and can make a real mode imaginary. At ζ = 0 the longitudinal modes have their shift for that direction. Only the lowest and the highest modes are listed, and … stands for the rest.", "Wavevectors q are in the reciprocal axes of the conventional cell.", "The values leave out spin–orbit coupling.", "The remaining notes are on the crystal's structure and ground state.", "The gap in r²SCAN is typically 20 to 30% too narrow, by our tests."], "values": {"has_imaginary_modes": false, "highest_frequency_cm-1": 1364, "optical_frequencies_at_gamma_cm-1": [43, 49, 62, 82, 82, 84, 86, 86, 97, 97, 98, 104, 112, 129, 132, 134, 137, 147, 155, 159, 176, 180, 183, 193, 193, 195, 195, 197, 201, 206, 207, 217, 217, 218, 222, 222, 225, 234, 234, 235, 237, 238, 249, 251, 260, 260, 267, 272, 272, 284, 288, 296, 301, 303, 314, 318, 326, 421, 422, 425, 426, 433, 439, 441, 446, 451, 452, 455, 456, 457, 462, 479, 483, 578, 579, 582, 586, 600, 603, 607, 608, 617, 620, 620, 620, 622, 630, 634, 635, 635, 637, 640, 641, 641, 647, 649, 649, 1018, 1019, 1019, 1021, 1046, 1051, 1056, 1061, 1064, 1067, 1073, 1074, 1082, 1083, 1086, 1090, 1092, 1098, 1106, 1108, 1109, 1118, 1119, 1121, 1133, 1183, 1226, 1271, 1311, 1322, 1334, 1363], "highest_longitudinal_frequency_at_gamma_cm-1": 1364, "frequencies_at_zone_boundary_cm-1": {"q = (0, 0, 1/2)": [35, 35, 52, 52, 56, 56, 70, 70, 87, 87, 90, 90, 100, 100, 111, 111, 120, 120, 129, 129, 147, 147, 171, 171, 187, 187, 197, 197, 202, 202, 206, 206, 210, 210, 213, 213, 213, 213, 223, 223, 231, 231, 249, 249, 251, 251, 253, 253, 270, 270, 288, 288, 291, 291, 296, 296, 305, 305, 324, 324, 422, 422, 429, 429, 432, 432, 442, 442, 454, 454, 455, 455, 459, 459, 481, 481, 580, 580, 584, 584, 605, 605, 608, 608, 618, 618, 621, 621, 623, 623, 635, 635, 640, 640, 641, 641, 646, 646, 649, 649, 1018, 1018, 1020, 1020, 1048, 1048, 1059, 1059, 1066, 1066, 1074, 1074, 1077, 1077, 1095, 1095, 1099, 1099, 1108, 1108, 1111, 1111, 1118, 1118, 1176, 1176, 1279, 1279, 1318, 1318, 1364, 1364], "q = (1/2, 0, 0)": [44, 44, 58, 58, 61, 61, 62, 62, 80, 80, 100, 100, 103, 103, 109, 109, 118, 118, 129, 129, 147, 147, 159, 159, 174, 174, 183, 183, 196, 196, 205, 205, 209, 209, 215, 215, 226, 226, 238, 238, 240, 240, 247, 247, 258, 258, 264, 264, 264, 264, 278, 278, 278, 278, 294, 294, 314, 314, 327, 327, 423, 423, 425, 425, 434, 434, 443, 443, 449, 449, 460, 460, 464, 464, 478, 478, 583, 583, 585, 585, 600, 600, 607, 607, 617, 617, 622, 622, 631, 631, 634, 634, 635, 635, 640, 640, 641, 641, 649, 649, 1019, 1019, 1020, 1020, 1049, 1049, 1054, 1054, 1066, 1066, 1077, 1077, 1087, 1087, 1088, 1088, 1102, 1102, 1109, 1109, 1118, 1118, 1127, 1127, 1206, 1206, 1242, 1242, 1333, 1333, 1352, 1352], "q = (1/2, 0, 1/2)": [46, 46, 58, 58, 60, 60, 70, 70, 89, 89, 91, 91, 103, 103, 106, 106, 116, 116, 137, 137, 143, 143, 164, 164, 172, 172, 186, 186, 186, 186, 197, 197, 213, 213, 221, 221, 224, 224, 234, 234, 242, 242, 254, 254, 255, 255, 260, 260, 266, 266, 278, 278, 286, 286, 289, 289, 310, 310, 331, 331, 423, 423, 429, 429, 429, 429, 440, 440, 451, 451, 460, 460, 463, 463, 478, 478, 584, 584, 584, 584, 599, 599, 606, 606, 618, 618, 621, 621, 632, 632, 635, 635, 635, 635, 639, 639, 645, 645, 646, 646, 1019, 1019, 1020, 1020, 1048, 1048, 1058, 1058, 1064, 1064, 1075, 1075, 1093, 1093, 1094, 1094, 1103, 1103, 1108, 1108, 1109, 1109, 1118, 1118, 1213, 1213, 1233, 1233, 1341, 1341, 1350, 1350], "q = (0, 1/2, 0)": [53, 53, 63, 63, 85, 85, 94, 94, 98, 98, 122, 122, 128, 128, 139, 139, 141, 141, 144, 144, 146, 146, 163, 163, 170, 170, 180, 180, 195, 195, 196, 196, 206, 206, 219, 219, 226, 226, 226, 226, 234, 234, 243, 243, 251, 251, 261, 261, 267, 267, 275, 275, 294, 294, 295, 295, 303, 303, 317, 317, 419, 419, 421, 421, 438, 438, 441, 441, 454, 454, 457, 457, 466, 466, 469, 469, 583, 583, 586, 586, 593, 593, 600, 600, 616, 616, 624, 624, 625, 625, 634, 634, 638, 638, 642, 642, 647, 647, 651, 651, 1031, 1031, 1032, 1032, 1057, 1057, 1060, 1060, 1065, 1065, 1073, 1073, 1083, 1083, 1087, 1087, 1095, 1095, 1096, 1096, 1122, 1122, 1133, 1133, 1254, 1254, 1275, 1275, 1308, 1308, 1318, 1318], "q = (0, 1/2, 1/2)": [56, 56, 63, 63, 68, 68, 94, 94, 113, 113, 117, 117, 126, 126, 137, 137, 144, 144, 149, 149, 150, 150, 161, 161, 173, 173, 175, 175, 189, 189, 204, 204, 206, 206, 209, 209, 227, 227, 231, 231, 236, 236, 243, 243, 256, 256, 258, 258, 267, 267, 267, 267, 292, 292, 295, 295, 308, 308, 319, 319, 419, 419, 425, 425, 432, 432, 438, 438, 457, 457, 459, 459, 466, 466, 468, 468, 584, 584, 585, 585, 593, 593, 601, 601, 617, 617, 621, 621, 631, 631, 633, 633, 637, 637, 640, 640, 650, 650, 651, 651, 1030, 1030, 1033, 1033, 1057, 1057, 1061, 1061, 1066, 1066, 1069, 1069, 1083, 1083, 1088, 1088, 1094, 1094, 1103, 1103, 1121, 1121, 1130, 1130, 1256, 1256, 1272, 1272, 1305, 1305, 1322, 1322], "q = (1/2, 1/2, 0)": [60, 60, 60, 60, 85, 85, 85, 85, 101, 101, 101, 101, 133, 133, 133, 133, 146, 146, 146, 146, 158, 158, 158, 158, 186, 186, 186, 186, 193, 193, 193, 193, 209, 209, 209, 209, 233, 233, 233, 233, 243, 243, 243, 243, 251, 251, 251, 251, 254, 254, 254, 254, 299, 299, 299, 299, 313, 313, 313, 313, 418, 418, 418, 418, 447, 447, 447, 447, 454, 454, 454, 454, 465, 465, 465, 465, 584, 584, 584, 584, 597, 597, 597, 597, 620, 620, 620, 620, 630, 630, 630, 630, 639, 639, 639, 639, 650, 650, 650, 650, 1030, 1030, 1030, 1030, 1060, 1060, 1060, 1060, 1070, 1070, 1070, 1070, 1085, 1085, 1085, 1085, 1092, 1092, 1092, 1092, 1127, 1127, 1127, 1127, 1265, 1265, 1265, 1265, 1313, 1313, 1313, 1313], "q = (1/2, 1/2, 1/2)": [61, 61, 61, 61, 89, 89, 89, 89, 93, 93, 93, 93, 129, 129, 129, 129, 154, 154, 154, 154, 163, 163, 163, 163, 180, 180, 180, 180, 193, 193, 193, 193, 206, 206, 206, 206, 229, 229, 229, 229, 239, 239, 239, 239, 251, 251, 251, 251, 268, 268, 268, 268, 294, 294, 294, 294, 314, 314, 314, 314, 418, 418, 418, 418, 445, 445, 445, 445, 455, 455, 455, 455, 466, 466, 466, 466, 584, 584, 584, 584, 598, 598, 598, 598, 620, 620, 620, 620, 631, 631, 631, 631, 637, 637, 637, 637, 650, 650, 650, 650, 1031, 1031, 1031, 1031, 1060, 1060, 1060, 1060, 1070, 1070, 1070, 1070, 1083, 1083, 1083, 1083, 1096, 1096, 1096, 1096, 1125, 1125, 1125, 1125, 1265, 1265, 1265, 1265, 1313, 1313, 1313, 1313]}, "dispersion_cm-1": {"(ζ, 0, 0)": {"ζ = 0": [0, 0, 0, 43, 49, 62, 82, 82, 84, 86, 86, 97, 97, 98, 104, 112, 129, 132, "…", 1296, 1311, 1334, 1340, 1363], "ζ = 1/4*": [26, 33, 44, 49, 54, 63, 68, 74, 82, 83, 90, 98, 100, 103, 105, "…", 1271, 1327, 1334, 1342, 1360], "ζ = 1/2": [44, 44, 58, 58, 61, 61, 62, 62, 80, 80, 100, 100, 103, 103, 109, 109, 118, 118, 129, 129, 147, 147, 159, 159, 174, 174, 183, 183, 196, 196, "…", 1127, 1127, 1206, 1206, 1242, 1242, 1333, 1333, 1352, 1352]}, "(0, ζ, 0)": {"ζ = 0": [0, 0, 0, 43, 49, 62, 82, 82, 84, 86, 87, 97, 97, 98, 104, 112, 129, "…", 1273, 1311, 1322, 1334, 1363], "ζ = 1/4*": [39, 42, 63, 69, 72, 73, 80, 92, 93, 98, 102, 107, 111, 113, 120, "…", 1276, 1309, 1314, 1320, 1347], "ζ = 1/2": [53, 53, 63, 63, 85, 85, 94, 94, 98, 98, 122, 122, 128, 128, 139, 139, 141, 141, 144, 144, 147, 147, 163, 163, 170, 170, 180, 180, 195, 195, "…", 1133, 1133, 1254, 1254, 1275, 1275, 1308, 1308, 1318, 1318]}, "(0, 0, ζ)": {"ζ = 0": [0, 0, 0, 43, 49, 62, 82, 82, 84, 86, 86, 97, 97, 98, 104, 112, 129, 132, "…", 1288, 1311, 1322, 1363, 1364], "ζ = 1/4*": [21, 27, 39, 41, 51, 60, 72, 80, 84, 88, 89, 95, 98, 103, 103, "…", 1286, 1314, 1321, 1363, 1364], "ζ = 1/2": [35, 35, 52, 52, 56, 56, 70, 70, 87, 87, 90, 90, 100, 100, 111, 111, 120, 120, 129, 129, 147, 147, 171, 171, 187, 187, 197, 197, 202, 202, "…", 1118, 1118, 1176, 1176, 1279, 1279, 1318, 1318, 1364, 1364]}}, "density_of_states": {"bin_width_cm-1": 100, "percent_of_modes": [8, 15, 19, 3, 12, 5, 14, 0, 0, 0, 14, 4, 3, 3]}, "mean_frequency_cm-1": 526, "mean_frequency_by_element_cm-1": {"Hf": 155, "S": 710, "O": 527}, "debye_temperature_of_the_mean_frequency_K": 1010, "widest_gap_cm-1": 366, "branch_groups": [{"branches": 60, "range_cm-1": [0, 335], "kinetic_energy_percent": {"O": 69, "Hf": 20, "S": 12}}, {"branches": 16, "range_cm-1": [415, 483], "kinetic_energy_percent": {"O": 98}}, {"branches": 24, "range_cm-1": [578, 652], "kinetic_energy_percent": {"O": 70, "S": 29}}, {"branches": 24, "range_cm-1": [1018, 1136], "kinetic_energy_percent": {"O": 72, "S": 28}}, {"branches": 4, "range_cm-1": [1165, 1296], "kinetic_energy_percent": {"O": 63, "S": 37}}, {"branches": 4, "range_cm-1": [1305, 1364], "kinetic_energy_percent": {"O": 58, "S": 42}}], "zero_point_energy_meV_per_atom": 97.9, "vibrational_free_energy_meV_per_atom": {"50 K": 98, "100 K": 96, "200 K": 88, "298 K": 74, "600 K": 1, "1000 K": -146}, "vibrational_entropy_J_per_K_mol_atoms": {"50 K": 1.3, "100 K": 4.5, "200 K": 10.9, "298 K": 16.5, "600 K": 29.4, "1000 K": 40.8}, "isochoric_heat_capacity_J_per_K_mol_atoms": {"50 K": 2.7, "100 K": 6.7, "200 K": 12.2, "298 K": 15.6, "600 K": 21.0, "1000 K": 23.3}, "isochoric_specific_heat_at_298_K_J_per_g_K": 0.464, "mean_on_site_force_constant_N_per_m": {"Hf": 361, "S": 1259, "O": 389}, "rms_displacement_along_one_axis_at_298_K_Å": {"Hf": 0.066, "S": 0.07, "O": 0.112}, "rms_displacement_along_one_axis_at_0_K_Å": {"Hf": 0.029, "S": 0.038, "O": 0.062}, "rms_displacement_by_axis_at_298_K_Å": {"Hf": {"a": 0.065, "b": 0.066, "c": 0.068}, "S": {"a": 0.066, "b": 0.07, "c": 0.075}, "O": {"a": 0.108, "b": 0.111, "c": 0.116}}}, "structure": {"cell": {"a": 8.594, "b": 5.447, "c": 10.913}, "sites": [["Hf", "4c", 0.2448, 0.25, 0.1036], ["S", "4c", 0.1467, 0.25, 0.4072], ["S", "4c", 0.4986, 0.25, 0.6554], ["O", "4c", 0.07, 0.25, 0.9677], ["O", "4c", 0.1077, 0.25, 0.746], ["O", "4c", 0.2612, 0.25, 0.307], ["O", "4c", 0.4869, 0.25, 0.1428], ["O", "8d", 0.1057, 0.5327, 0.1621], ["O", "8d", 0.1674, 0.0287, 0.4825]], "relaxed_in": "r²SCAN", "starting_structure": "a calculated one from the Materials Cloud three-dimensional crystals database, as copied in the data set Massive Atomic Diversity"}, "ground_state": {"method": "r²SCAN", "program": "dft", "energy_above_hull_meV_per_atom": 0, "magnetic_order": "none"}, "notes_on_the_results": {"notes": ["The zone's boundary is listed only where a wave doubles the cell. The softest mode there has 46% of its kinetic energy on Hf, 40% on O and 15% on S, and moves the atoms mostly along b. O moves furthest."]}, "run_times": {"this_property": ["r²SCAN single point (44 atoms, 32 k-points): 48 s on 4 vCPUs (AMD EPYC).", "r²SCAN single point, 169 runs: from 22 s (44 atoms, 32 k-points) to 85 s (88 atoms, 16 k-points) on 16 vCPUs (AMD EPYC), summing to 2.1 h.", "r²SCAN DFPT permittivity and Born charges with their ground state (44 atoms, 24 k-points, further k-points of its own for the field's response): 42 s on 16 vCPUs (AMD EPYC).", "phonopy, phonon spectrum and thermal properties from given force constants (44 atoms): 22 s on 4 vCPUs (Intel Xeon).", "phonopy, phonon density of states from given force constants (44 atoms): 4 s on 4 vCPUs (AMD EPYC).", "phonopy, phonon dispersion from given force constants (44 atoms): 3 s on 4 vCPUs (AMD EPYC).", "Together these used 33 vCPU-hours."]}}